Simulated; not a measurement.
{"formula": "BaInCr2O8", "space_group": "P-3", "property": "plasma frequency and Fermi velocity", "method": {"name": "r²SCAN+U (U = 1 eV on Cr)", "program": "The DFT code and BoltzTraP2 26.3.1", "known_error": "In our tests on 28 metals, its plasma frequencies missed the measured ones by 13% in the median and were mostly too high, most of all in the magnets Fe and FeSn, at 1.7 and 2.6 times the measured."}, "notes": ["BoltzTraP2 interpolated the bands from 1531 irreducible k-points. The sums over the Fermi surface are at 300 K, without spin–orbit coupling, averaged over magnetic domains. The plasma frequency is Drude's, unscreened. All electrons are taken to have one mean free path λ, which isn't calculated. Correlations that make electrons heavier are left out.", "These figures depend on the U, and this method can leave a real Mott insulator metallic.", "These are the figures of the magnetic order that is given, and can change much with that order.", "The remaining notes are on the crystal's structure and ground state.", "r²SCAN+U can choose the wrong magnetic order, or give one to a crystal that really has none."], "caution": "The crystal's structure or ground state is in some doubt; see the notes after the results.", "structure": {"cell": {"a": 5.291, "c": 7.578}, "sites": [["Ba", "1a", 0, 0, 0], ["In", "1b", 0, 0, 0.5], ["Cr", "2d", "1/3", "2/3", 0.2524], ["O", "2d", "1/3", "2/3", 0.037], ["O", "6g", 0.0699, 0.3371, 0.318]], "relaxed_in": "r²SCAN+U (U = 1 eV on Cr)", "starting_structure": "a calculated one from the Alexandria database"}, "values": {"plasma_frequency_eV": 0.57, "rms_fermi_velocity_1e5_m_per_s": 0.69, "resistivity_times_mean_free_path_1e-16_ohm_m2": 113, "lowest_plasma_frequency_eV": 0.53, "highest_plasma_frequency_eV": 0.64, "resistivity_times_mean_free_path_along_best_axis_1e-16_ohm_m2": 91.6, "resistivity_times_mean_free_path_along_worst_axis_1e-16_ohm_m2": 129, "spin_polarisation_of_current_percent": 100}, "ground_state": {"method": "r²SCAN+U", "program": "dft", "energy_above_hull_meV_per_atom": 86, "magnetic_order": "ferromagnetic"}, "notes_on_the_results": {"notes": ["The plasma frequency is 0.53 eV in the ab plane and 0.64 along c, with a root mean square of 0.57.", "The resistivity times λ is 129 × 10⁻¹⁶ Ω m² in the ab plane and 91.6 along c, with a harmonic mean of 113.", "The mean plasma frequency is 0.57 eV for the majority spin and 0.00 eV for the minority spin, which add in squares. In these sums the two spins have 0.40 and 0.00 states per eV and atom. With one relaxation time, the current's spin polarisation is 100%, in favour of the majority spin.", "The remaining notes are on the crystal's structure and ground state.", "In its magnetic order, a distortion strains the crystal by up to 0.9% and shifts atoms by up to 0.09 Å, which is averaged out in the structure that is given.", "The ground state's Fermi level lies about 0.3 eV above a gap of about 2.4 eV, with 1 electron between them for every 12 atoms.", "The crystal comes out as a metal with its U, which suits insulators: a U favours moments, and an order of charges or orbitals that would open a gap can be missed."]}, "run_times": {"this_property": ["r²SCAN+U single point with band energies, 6 runs (12 atoms, 600 k-points, spin-polarised): from 43 s (bands at 766 k-points) to 77 s (bands at 765 k-points) on 16 vCPUs (AMD EPYC), summing to 5.9 min.", "BoltzTraP2, band interpolation and Boltzmann transport, 3 runs (12 atoms, 4 bands): from 2 s (217 irreducible k-points) to 11 s (1,531 irreducible k-points) on 4 vCPUs (AMD EPYC), summing to 16 s.", "Together these used 95 vCPU-minutes."]}}